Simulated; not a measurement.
{"formula": "ScPd6Tl", "space_group": "P4/mmm", "property": "orbital make-up of the electronic states", "method": {"name": "r²SCAN, with Löwdin's projections of the states", "program": "our DFT code", "known_error": "In our tests on 61 crystals, our DFT code and VASP agreed within 0.05 eV on a centre and 1 point on a share nine times in ten, but another choice of orbitals often changes a share by 10 to 60% of itself, and typically moves a centre by 0.1 eV, or by 0.3 for an early metal's d and 0.7 for a metal's p."}, "notes": ["Our DFT code projects the states on free atoms' orbitals, made orthogonal by Löwdin's method, and our own script averages over energy, so counts and shares are approximate.", "A shell's centre is the mean energy of the middle 80% of its filled states, over all its element's atoms, and its marks are the means around their 10% and 90% points. Its count includes its share of the bonds, so a formally empty shell has one too.", "Energies are from the Fermi level, and states are counted down to −12 eV, or −17 for Sc 3d, Tl 6s and Tl 6p. A shell may have gaps between its marks, so its centre is a mean and needn't be a level. Weight in a distant band can pull a mark far out, and the centre too.", "Densities of states are of both spins, and are converged to about 5%, except beside narrow peaks and in dips. Those at the Fermi level are averaged over about 0.1 eV, so beside a steep edge they take in its tail.", "The rest of the states lies in shells that aren't named, such as most elements' outer s, or in no orbital, as between the atoms. Most metals' empty p shells aren't projected on, so their neighbours' counts and shares take in part of that weight.", "The d shell of Sc is wide enough to take in part of the neighbours' states, so its weight in the filled states and at the Fermi level can be too high.", "These states are calculated without spin–orbit coupling, which would split Tl 6p."], "structure": {"cell": {"a": 5.703, "c": 3.973}, "sites": [["Sc", "1a", 0, 0, 0], ["Pd", "2f", 0, 0.5, 0], ["Pd", "4k", 0.2455, 0.2455, 0.5], ["Tl", "1c", 0.5, 0.5, 0]], "relaxed_in": "r²SCAN", "starting_structure": "a calculated one from the Alexandria database"}, "values": {"filled_shells": {"Sc 3d": {"electrons_per_atom": 1.7, "centre_eV": -2.49, "lower_mark_eV": -4.3, "upper_mark_eV": -0.6}, "Pd 4d": {"electrons_per_atom": 9.4, "centre_eV": -2.51, "lower_mark_eV": -4.2, "upper_mark_eV": -0.8}, "Tl 6s": {"electrons_per_atom": 1.4, "centre_eV": -6.67, "lower_mark_eV": -8.4, "upper_mark_eV": -0.7}, "Tl 6p": {"electrons_per_atom": 1.9, "centre_eV": -3.56, "lower_mark_eV": -5.1, "upper_mark_eV": -1.1}}, "states_at_the_fermi_level_per_eV_per_atom": 0.55, "mean_states_per_eV_per_atom_in_ranges_from_the_fermi_level": {"−1.5 to 0 eV": 1.29, "−0.3 to 0 eV": 0.88, "0 to 0.3 eV": 0.31, "0 to 1.5 eV": 0.24}, "shares_at_the_fermi_level_percent": {"Pd 4d": 77, "Sc 3d": 5, "Tl 6s": 3, "Tl 6p": 3, "the rest": 13}, "states_at_the_fermi_level_per_eV_per_atom_of_its_element": {"Sc 3d": 0.21, "Pd 4d": 0.56, "Tl 6s": 0.11, "Tl 6p": 0.11}}, "ground_state": {"method": "r²SCAN", "program": "our DFT code", "energy_above_hull_meV_per_atom": 5, "magnetic_order": "none"}, "notes_on_the_results": {"notes": ["Within 1.5 eV of the Fermi level the density of states, per eV and atom and averaged over about 0.1 eV, is highest (2.44) at the lower end of that range. Within 1.5 eV of the Fermi level it is lowest (0.16) at +0.70 eV."]}, "run_times": {"this_property": ["Our DFT code, r²SCAN single point with density of states (8 atoms, 324 k-points, 2,448-point k-mesh for the density of states): 15 s on 16 vCPUs (Intel Xeon)."]}}